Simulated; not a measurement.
{"material": "Fm-3m NdSb(100) on R-3m Ti₅Al₂C₃(0001)", "family": "joints between two conductors", "design": {"substrate": "Ti5Al2C3", "film": "NdSb", "fit": 1}, "method": "One abrupt interface between two stoichiometric slabs in vacuum, at 0 K, with the film strained to the substrate. Indices are on the axes of each space group's standard setting. Each crystal was relaxed beforehand in r²SCAN+rVV10 in VASP. The learned potential PET-MAD ranked its faces and endings, and with D3 chose the arrangement, and but for magnetic metals and some other magnets set the film's thinning and inner displacements and each slab's far face, which DFT holds as they are. r²SCAN+rVV10 in our DFT code (PAW, 480 eV, dipole correction) relaxed up to 6 Å on each side of the interface, and the same atoms of each slab alone, for up to three pairs of endings. The values are those of the pair with the highest work of separation less the cost of its two cuts, which is the potential's less what the bare slabs gain in DFT.", "check_against_measurements": {"summary": "The works were compared with published values for 30 pairs. The 6 pairs of solid elements, whose values rest on estimated surface energies, were 0.27 J/m² off (root mean square), but the 24 of a metal on a carbide, nitride or boride, mostly measured as liquid drops and then raised by 28% (the median by which the solid metals' calculated surface energies exceed their liquids' measured surface tensions), were 1.3 J/m² too high on average, and their differences hardly beat predicting none (1.15 against 1.26 J/m²). The work functions of 41 faces, nearly all of elements, were 0.31 eV off, and 0.11 eV too low on average. Works between other compounds, and the distance, are unchecked. About a fifth of the library was added after this comparison: most of its magnets, ordered alloys and semimetals, every crystal of over 24 atoms, and those with Pr, Nd or a noble gas.", "properties": {"work of separation": {"bar": "missed, with an error in a change of 1.18 J/m², against a bar of 0.45 and 1.44 for predicting no change", "least_change_taken_as_resolved": "1.45 J/m²"}, "contact potential": {"bar": "missed, with an error in a change of 0.41 eV, against a bar of 0.30 and 0.82 for predicting no change", "least_change_taken_as_resolved": "0.45 eV"}}}, "warnings": ["The 4f electrons of Nd are held in the core, as for a trivalent atom, by pslibrary's PAW files with an added f projector that was set by agreement with VASP.", "Nothing tests how far the two crystals would react in time, or whether this interface could be grown. Other faces, endings or oxygen contents can give very different values."], "caution": "Some of these results are doubtful; see the notes after them.", "substrate": {"formula": "Ti5Al2C3", "space_group": "R-3m", "lattice_lengths_A": [3.061, 3.061, 48.44], "face": "(0001)", "cells_in_the_ending": 1, "outer_planes_before_relaxing": "Ti, C at 1.1 Å, Ti at 2.4 Å", "on_the_relaxed_bare_face": "each element's outermost atom lies at a depth of 0.0 Å for Ti, 1.0 Å for C and 7.0 Å for Al", "bare_work_function_eV": 4.82}, "film": {"formula": "NdSb", "space_group": "Fm-3m", "lattice_lengths_A": [6.386, 6.386, 6.386], "face": "(100)", "cells_in_the_ending": 1, "outer_planes_before_relaxing": "NdSb, NdSb at 3.2 Å", "on_the_relaxed_bare_face": "each element's outermost atom lies at a depth of 0.0 Å for Sb and 0.2 Å for Nd", "note": "The lattice lengths are the unstrained crystal's, and the bare levels the strained film's.", "bare_work_function_eV": 3.97}, "fit": "6 cells of NdSb(100) on 15 of Ti₅Al₂C₃(0001), with [01-1] along [1-210], in 121.7 Å² and 198 atoms; the film is strained by +1.7% and −2.2% in the plane and +0.2% along its normal", "values": {"work_of_separation_J_per_m2": 2.37, "shortest_distance_across_A": 2.76, "contact_potential_eV": -0.85}, "standard_errors": {}, "definitions": {"work_of_separation_J_per_m2": "The energy to part the interface into two relaxed slabs, with the film still strained.", "shortest_distance_across_A": "The shortest distance between an atom of the substrate and one of the film.", "contact_potential_eV": "The film's work function less the substrate's, on the bare faces that join."}, "search": ["the learned potential PET-MAD, with D3's dispersion, relaxed 30 placings of 3 pairs of endings, and has a work of separation of 2.58 J/m² for this one", "Ti₅Al₂C₃ ends, before relaxing and in one cell of its face, in Ti, C at 1.1 Å, Ti at 2.4 Å", "NdSb ends, before relaxing and in one cell of its face, in NdSb, NdSb at 3.2 Å", "the potential has no spin, and was given La in place of Nd"], "other_endings": ["in the same DFT with Ti₅Al₂C₃ ending in Al, Ti at 2.3 Å, which ranks 1.21 J/m² behind: contact potential −0.40 eV and work of separation 1.20 J/m², with a bare work function of 4.38 eV for Ti₅Al₂C₃ and Sb–Al nearest across (its joined cell's furthest atom, of Sb, moved 0.34 Å)", "in the same DFT with Ti₅Al₂C₃ ending in Al, Ti at 2.3 Å, which ranks 1.22 J/m² behind: contact potential −0.32 eV and work of separation 1.15 J/m², with a bare work function of 4.29 eV for Ti₅Al₂C₃ and Sb–Al nearest across (its joined cell's furthest atom, of Sb, moved 0.36 Å)"], "bonding": "shortest distance across 2.76 Å (Sb–Ti, the film's atom first); contacts within 1.17 times their covalent radii and 0.7 Å of both atoms' shortest: Sb–Ti 14.0 per nm² at 2.76–3.48 Å, Nd–Ti 9.0 per nm² at 2.98–3.51 Å", "structure": {"cell_A": [[-9.183, 0.0, 0.0], [4.591, -13.254, 0.0], [0.0, 0.0, 40.32]], "symbols": "Al Ti C Ti Al Ti C Ti C Ti Al Ti C Ti Al Ti C Ti C Ti Al Ti C Ti Al Ti C Ti C Ti Al Ti C Ti Al Ti C Ti C Ti Al Ti C Ti Al Ti C Ti C Ti Al Ti C Ti Al Ti C Ti C Ti Al Ti C Ti Al Ti C Ti C Ti Al Ti C Ti Al Ti C Ti C Ti Al Ti C Ti Al Ti C Ti C Ti Al Ti C Ti Al Ti C Ti C Ti Al Ti C Ti Al Ti C Ti C Ti Al Ti C Ti Al Ti C Ti C Ti Al Ti C Ti Al Ti C Ti C Ti Al Ti C Ti Al Ti C Ti C Ti Al Ti C Ti Al Ti C Ti C Ti Nd Sb Nd Sb Nd Sb Nd Sb Nd Sb Nd Sb Nd Sb Nd Sb Nd Sb Nd Sb Nd Sb Nd Sb Nd Sb Nd Sb Nd Sb Nd Sb Nd Sb Nd Sb Nd Sb Nd Sb Nd Sb Nd Sb Nd Sb Nd Sb", "substrate_atoms": 150, "positions_from_the_learned_potential_A": [[-1.52, -9.72, 6.94], [-3.06, -10.6, 9.17], [-3.06, -8.84, 10.33], [-1.53, -9.72, 11.48], [-3.06, -10.6, 13.73], [-1.53, -9.72, 16.01], [-3.06, -8.84, 17.07], [-3.06, -10.62, 18.34], [-1.5, -9.73, 19.63], [-3.06, -8.83, 20.54], [-3.06, -7.07, 6.94], [-4.59, -7.95, 9.17], [-4.59, -6.19, 10.33], [-3.06, -7.07, 11.48], [-4.59, -7.95, 13.73], [-3.06, -7.07, 16.01], [-4.59, -6.18, 17.08], [-4.61, -7.95, 18.35], [-3.06, -7.06, 19.59], [-4.55, -6.2, 20.69], [-4.59, -4.42, 6.94], [-6.12, -5.3, 9.17], [-6.12, -3.54, 10.33], [-4.59, -4.42, 11.48], [-6.12, -5.3, 13.73], [-4.59, -4.42, 16.01], [-6.12, -3.54, 17.08], [-6.13, -5.31, 18.39], [-4.58, -4.4, 19.69], [-6.12, -3.54, 20.7], [-6.12, -1.77, 6.94], [-7.65, -2.65, 9.17], [-7.65, -0.88, 10.33], [-6.12, -1.77, 11.48], [-7.65, -2.65, 13.73], [-6.12, -1.77, 16.01], [-7.65, -0.89, 17.07], [-7.65, -2.68, 18.36], [-6.11, -1.78, 19.64], [-7.66, -0.92, 20.66], [1.54, -9.72, 6.94], [0.0, -10.6, 9.17], [0.0, -8.84, 10.33], [1.53, -9.72, 11.48], [0.0, -10.6, 13.73], [1.53, -9.72, 16.01], [0.01, -8.84, 17.08], [0.02, -10.59, 18.4], [1.53, -9.7, 19.77], [-0.06, -8.84, 20.81], [0.01, -7.07, 6.94], [-1.53, -7.95, 9.17], [-1.53, -6.19, 10.33], [0.0, -7.07, 11.48], [-1.53, -7.95, 13.73], [-0.0, -7.07, 16.01], [-1.53, -6.18, 17.08], [-1.51, -7.95, 18.35], [-0.0, -7.08, 19.7], [-1.58, -6.2, 20.69], [-1.52, -4.42, 6.94], [-3.06, -5.3, 9.17], [-3.06, -3.54, 10.33], [-1.53, -4.42, 11.48], [-3.06, -5.3, 13.73], [-1.53, -4.42, 16.01], [-3.06, -3.53, 17.07], [-3.06, -5.28, 18.37], [-1.54, -4.4, 19.69], [-3.07, -3.47, 20.72], [-3.06, -1.77, 6.94], [-4.59, -2.65, 9.17], [-4.59, -0.88, 10.33], [-3.06, -1.77, 11.48], [-4.59, -2.65, 13.73], [-3.06, -1.77, 16.01], [-4.59, -0.88, 17.08], [-4.59, -2.64, 18.36], [-3.06, -1.73, 19.69], [-4.61, -0.84, 20.72], [0.01, -12.37, 6.94], [-6.12, -0.0, 9.17], [-1.53, -11.49, 10.33], [0.0, -12.37, 11.48], [-1.53, -13.25, 13.73], [-0.0, -12.37, 16.01], [-1.52, -11.49, 17.07], [-1.52, -13.25, 18.35], [0.01, -12.34, 19.68], [-1.58, -11.49, 20.67], [-4.59, -9.72, 6.94], [3.06, -10.6, 9.17], [-6.12, -8.84, 10.33], [-4.59, -9.72, 11.48], [3.06, -10.6, 13.73], [-4.59, -9.72, 16.01], [3.05, -8.84, 17.08], [3.04, -10.59, 18.39], [-4.62, -9.73, 19.63], [-6.06, -8.84, 20.81], [-6.12, -7.07, 6.94], [1.53, -7.95, 9.17], [1.53, -6.19, 10.33], [-6.12, -7.07, 11.48], [1.53, -7.95, 13.73], [-6.12, -7.07, 16.01], [1.53, -6.19, 17.09], [1.53, -7.96, 18.42], [-6.12, -7.08, 19.7], [1.53, -6.23, 20.82], [-7.65, -4.42, 6.94], [0.0, -5.3, 9.17], [0.0, -3.54, 10.33], [-7.65, -4.42, 11.48], [0.0, -5.3, 13.73], [1.53, -4.42, 16.01], [-0.0, -3.54, 17.08], [0.01, -5.31, 18.39], [1.53, -4.46, 19.7], [0.0, -3.54, 20.7], [0.01, -1.77, 6.94], [-1.53, -2.65, 9.17], [-1.53, -0.88, 10.33], [0.0, -1.77, 11.48], [-1.53, -2.65, 13.73], [-0.0, -1.77, 16.01], [-1.54, -0.88, 17.08], [-1.54, -2.64, 18.37], [-0.01, -1.78, 19.64], [-1.51, -0.85, 20.72], [3.07, -12.37, 6.94], [-3.06, -0.0, 9.17], [1.53, -11.49, 10.33], [3.06, -12.37, 11.48], [1.53, -13.25, 13.73], [3.06, -12.37, 16.01], [1.53, -11.48, 17.08], [1.53, -13.23, 18.39], [3.05, -12.34, 19.69], [1.53, -11.45, 20.82], [-3.06, -12.37, 6.94], [-9.18, -0.0, 9.17], [-4.59, -11.49, 10.33], [-3.06, -12.37, 11.48], [-4.59, -13.25, 13.73], [-3.06, -12.37, 16.01], [-4.6, -11.49, 17.07], [4.58, -13.25, 18.35], [-3.06, -12.41, 19.61], [-4.54, -11.49, 20.67], [-0.75, -2.23, 33.23], [-7.64, -0.02, 33.38], [-7.63, -0.03, 30.06], [-0.75, -2.24, 30.05], [-0.75, -2.23, 26.84], [-7.64, -0.02, 26.75], [-3.04, -13.16, 23.63], [-0.8, -2.25, 23.16], [-5.34, -2.23, 33.23], [-3.05, -0.02, 33.38], [-3.04, -0.03, 30.06], [-5.34, -2.24, 30.05], [-5.34, -2.23, 26.84], [-3.05, -0.01, 26.88], [-3.05, -0.11, 23.81], [-5.28, -2.26, 23.15], [-0.75, -6.65, 33.23], [-7.64, -4.44, 33.38], [-7.63, -4.45, 30.06], [-0.75, -6.65, 30.05], [-0.76, -6.65, 26.82], [-7.64, -4.44, 26.86], [-7.63, -4.32, 23.78], [-0.58, -6.67, 23.23], [-5.34, -6.65, 33.23], [-3.05, -4.44, 33.38], [-3.04, -4.45, 30.06], [-5.34, -6.65, 30.05], [-5.33, -6.65, 26.81], [-3.05, -4.44, 26.8], [-3.04, -4.59, 23.7], [-5.52, -6.68, 23.24], [-0.75, -11.07, 33.23], [1.55, -8.86, 33.38], [1.55, -8.86, 30.06], [-0.75, -11.07, 30.05], [-0.77, -11.05, 26.82], [1.54, -8.86, 26.92], [1.54, -8.84, 23.88], [-0.56, -11.01, 23.18], [-5.34, -11.07, 33.23], [-3.05, -8.86, 33.38], [-3.04, -8.86, 30.06], [-5.34, -11.07, 30.05], [-5.33, -11.05, 26.81], [-3.05, -8.85, 26.56], [-3.05, -8.85, 23.28], [3.64, -11.01, 23.2]], "relaxed_positions_A": [[-1.52, -9.72, 6.94], [-3.06, -10.6, 9.17], [-3.06, -8.84, 10.33], [-1.53, -9.72, 11.48], [-3.06, -10.6, 13.73], [-1.53, -9.72, 16.01], [-3.06, -8.83, 17.08], [-3.06, -10.61, 18.34], [-1.53, -9.73, 19.66], [-3.06, -8.85, 20.62], [-3.06, -7.07, 6.94], [-4.59, -7.95, 9.17], [-4.59, -6.19, 10.33], [-3.06, -7.07, 11.48], [-4.59, -7.95, 13.73], [-3.06, -7.07, 16.01], [-4.59, -6.18, 17.09], [-4.61, -7.95, 18.36], [-3.06, -7.07, 19.65], [-4.56, -6.18, 20.72], [-4.59, -4.42, 6.94], [-6.12, -5.3, 9.17], [-6.12, -3.54, 10.33], [-4.59, -4.42, 11.48], [-6.12, -5.3, 13.73], [-4.59, -4.42, 16.01], [-6.12, -3.54, 17.09], [-6.13, -5.31, 18.38], [-4.59, -4.4, 19.69], [-6.14, -3.53, 20.72], [-6.12, -1.77, 6.94], [-7.65, -2.65, 9.17], [-7.65, -0.88, 10.33], [-6.12, -1.77, 11.48], [-7.65, -2.65, 13.73], [-6.12, -1.77, 16.01], [-7.65, -0.89, 17.08], [-7.65, -2.67, 18.36], [-6.12, -1.77, 19.65], [-7.65, -0.91, 20.66], [1.54, -9.72, 6.94], [0.0, -10.6, 9.17], [0.0, -8.84, 10.33], [1.53, -9.72, 11.48], [0.0, -10.6, 13.73], [1.53, -9.72, 16.01], [0.0, -8.84, 17.09], [0.01, -10.6, 18.39], [1.53, -9.71, 19.74], [-0.03, -8.84, 20.79], [0.01, -7.07, 6.94], [-1.53, -7.95, 9.17], [-1.53, -6.19, 10.33], [0.0, -7.07, 11.48], [-1.53, -7.95, 13.73], [0.0, -7.07, 16.01], [-1.53, -6.18, 17.09], [-1.52, -7.95, 18.36], [-0.01, -7.07, 19.7], [-1.57, -6.18, 20.72], [-1.52, -4.42, 6.94], [-3.06, -5.3, 9.17], [-3.06, -3.54, 10.33], [-1.53, -4.42, 11.48], [-3.06, -5.3, 13.73], [-1.53, -4.42, 16.01], [-3.06, -3.53, 17.09], [-3.06, -5.28, 18.37], [-1.53, -4.4, 19.69], [-3.06, -3.49, 20.73], [-3.06, -1.77, 6.94], [-4.59, -2.65, 9.17], [-4.59, -0.88, 10.33], [-3.06, -1.77, 11.48], [-4.59, -2.65, 13.73], [-3.06, -1.77, 16.01], [-4.59, -0.88, 17.09], [-4.59, -2.65, 18.37], [-3.06, -1.73, 19.69], [-4.6, -0.85, 20.72], [0.01, -12.37, 6.94], [-6.12, -0.0, 9.17], [-1.53, -11.49, 10.33], [0.0, -12.37, 11.48], [-1.53, -13.25, 13.73], [0.0, -12.37, 16.01], [-1.52, -11.49, 17.08], [-1.53, -13.25, 18.35], [0.0, -12.35, 19.69], [-1.59, -11.51, 20.69], [-4.59, -9.72, 6.94], [3.06, -10.6, 9.17], [-6.12, -8.84, 10.33], [-4.59, -9.72, 11.48], [3.06, -10.6, 13.73], [-4.59, -9.72, 16.01], [3.05, -8.84, 17.09], [3.05, -10.6, 18.39], [-4.6, -9.73, 19.65], [-6.09, -8.84, 20.79], [-6.12, -7.07, 6.94], [1.53, -7.95, 9.17], [1.53, -6.19, 10.33], [-6.12, -7.07, 11.48], [1.53, -7.95, 13.73], [-6.12, -7.07, 16.01], [1.53, -6.19, 17.1], [1.53, -7.96, 18.41], [-6.12, -7.07, 19.71], [1.53, -6.23, 20.79], [-7.65, -4.42, 6.94], [0.0, -5.3, 9.17], [0.0, -3.54, 10.33], [-7.65, -4.42, 11.48], [0.0, -5.3, 13.73], [1.53, -4.42, 16.01], [-0.0, -3.54, 17.09], [0.01, -5.31, 18.38], [1.53, -4.46, 19.68], [0.02, -3.53, 20.72], [0.01, -1.77, 6.94], [-1.53, -2.65, 9.17], [-1.53, -0.88, 10.33], [0.0, -1.77, 11.48], [-1.53, -2.65, 13.73], [0.0, -1.77, 16.01], [-1.54, -0.88, 17.09], [-1.54, -2.65, 18.37], [-0.01, -1.77, 19.65], [-1.52, -0.85, 20.72], [3.07, -12.37, 6.94], [-3.06, -0.0, 9.17], [1.53, -11.49, 10.33], [3.06, -12.37, 11.48], [1.53, -13.25, 13.73], [3.06, -12.37, 16.01], [1.53, -11.48, 17.09], [1.53, -13.23, 18.38], [3.06, -12.35, 19.69], [1.53, -11.46, 20.8], [-3.06, -12.37, 6.94], [-9.18, -0.0, 9.17], [-4.59, -11.49, 10.33], [-3.06, -12.37, 11.48], [-4.59, -13.25, 13.73], [-3.06, -12.37, 16.01], [-4.6, -11.49, 17.08], [4.59, -13.25, 18.35], [-3.06, -12.4, 19.61], [-4.54, -11.51, 20.69], [-0.76, -2.25, 33.07], [-7.65, -0.04, 33.22], [-7.64, -0.05, 29.9], [-0.76, -2.26, 29.88], [-0.76, -2.26, 26.69], [-7.65, -0.04, 26.69], [-3.06, -13.19, 23.59], [-0.86, -2.3, 23.17], [-5.35, -2.25, 33.07], [-3.06, -0.04, 33.22], [-3.05, -0.05, 29.9], [-5.35, -2.26, 29.88], [-5.35, -2.26, 26.69], [-3.06, -0.06, 26.79], [-3.06, -0.1, 23.77], [-5.25, -2.3, 23.17], [-0.76, -6.67, 33.07], [-7.65, -4.46, 33.22], [-7.64, -4.47, 29.9], [-0.76, -6.68, 29.88], [-0.76, -6.67, 26.7], [-7.65, -4.45, 26.76], [-7.64, -4.37, 23.72], [-0.61, -6.73, 23.29], [-5.35, -6.67, 33.07], [-3.06, -4.46, 33.22], [-3.05, -4.47, 29.9], [-5.35, -6.68, 29.88], [-5.35, -6.67, 26.7], [-3.06, -4.48, 26.76], [-3.05, -4.67, 23.72], [-5.49, -6.73, 23.3], [-0.76, -11.09, 33.07], [1.53, -8.88, 33.22], [1.54, -8.89, 29.9], [-0.76, -11.09, 29.88], [-0.77, -11.1, 26.7], [1.54, -8.89, 26.84], [1.53, -8.86, 23.86], [-0.59, -11.01, 23.22], [-5.35, -11.09, 33.07], [-3.06, -8.88, 33.22], [-3.05, -8.89, 29.9], [-5.35, -11.09, 29.88], [-5.34, -11.1, 26.7], [-3.06, -8.89, 26.68], [-3.06, -8.9, 23.6], [3.65, -11.01, 23.22]], "largest_force_eV_per_A": 0.011}, "notes_on_the_results": {"warnings": ["NdSb has few states at its Fermi level, which its faces, strain or doping can therefore move, and it's calculated without spin–orbit coupling."]}, "run_times": ["structure search with the learned potential PET-MAD and D3 (198 atoms): 191 s on 16 vCPUs (Intel Xeon).", "r²SCAN+rVV10 relaxation of a slab in our DFT code, 7 runs (48 to 198 atoms): 84 to 1,263 s each on 16 vCPUs (Intel Xeon).", "r²SCAN+rVV10 single point of a slab in our DFT code, 6 runs (150 to 198 atoms): 164 to 667 s each on 60 vCPUs (AMD EPYC, Intel Xeon).", "r²SCAN+rVV10 single point of a slab in our DFT code (48 atoms): 43 s on 16 vCPUs (Intel Xeon)."]}